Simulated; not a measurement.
{"material": "amorphous Ti₀.₇Nb₀.₃O₁.₅₆N₀.₃₉ on GaN", "family": "amorphous insulators on GaN and silicon carbide", "design": {"channel": "GaN", "host": "Ti", "guest": "Nb", "share": 0.3, "nitrogen": 0.2}, "what": "one periodic stack of amorphous Ti₀.₇Nb₀.₃O₁.₅₆N₀.₃₉ and GaN(0001), with two interfaces", "formula": "Ga120Nb11Ti26H18N135O66", "method": "Quenched from the melt with the learned potential PET-MAD, and partly relaxed in r²SCAN with the channel's inner planes held. The barriers use this stack's line-up, HSE06 edges for the channel, and dielectric-dependent PBE0 edges for the vibrating glass. The channel is two mirrored halves, whose backs are capped with hydrogen and face each other across a gap.", "check_against_measurements": {"summary": "Barriers for holes were compared with 18 photoemission values from three groups, mostly of simple oxides on GaN. A change of insulator within one group's values was 0.63 eV off, against 1.03 eV for predicting no change, but among the metal oxides alone it was hardly better than predicting no change. Barriers for electrons failed the same check (1.6 eV off, no better than no change), and oxynitrides, the interface's own dipole and the other properties are unchecked.", "properties": {"barrier for holes": {"bar": "missed, with an error in a change of 0.63 eV, where 0.5 was allowed and predicting no change gives 1.03", "least_change_taken_as_resolved": "0.65 eV"}}, "failed": {"barrier for electrons": "an error in a change of 1.63 eV, against a bar of 0.50 and 1.60 for predicting no change"}}, "known_limit": "Against 12 measured cases on GaN and SiC, ten of this method's conduction edges were within about 0.8 eV, as often high as low. MgO's was about 3 eV too low, and that of an oxide of Al and Ti 1.5 eV too high. So a change in the barrier for electrons between insulators was no better than predicting none.", "caveats": ["By our own rule, a cell is partly crystallised if its cations' strongest Bragg peak is over half a perfect crystal's. Glassy ones have 0.15 to 0.4 of it, and some lie between.", "The hybrid's gaps of these glasses can miss those of real films by about 2 eV either way. Silica's is 9.9 eV against a measured 8.9 (Afanas'ev and Stesmans, 2000), and MgO's barriers on GaN are 2.3 eV for holes and 0.1 for electrons, against a measured 1.2 and 2.8 (Supardan and colleagues, 2019)."], "against_photoemission": "This very pair wasn't compared. In the check's TiO₂ on GaN, the insulator's conduction edge over the channel's valence edge is 0.53 eV above one group's measured value, and the barrier for holes is 0.34 eV above one group's measured value. Nitrogen moves the valence edge, and this design may miss by another amount.", "quench_ps": 13.8, "partly_crystallised": false, "strongest_bragg_peak_of_the_cations": 0.297, "barriers_ev": {"electrons": 0.513, "holes": -0.064}, "r2scan_gap_at_one_k_point_ev": 2.012, "largest_force_left_ev_angstrom": 0.117, "structure_from_learned_potential": {"lattice_angstrom": [[9.567, 5.524, 0.0], [-9.567, 5.524, 0.0], [0.0, 0.0, 46.242]], "sites_fractional": [["Ga", 0.0022, 0.5068, 0.606], ["Ga", 0.1594, 0.8326, 0.6046], ["Ga", 0.996, 0.9992, 0.6067], ["Ga", 0.167, 0.3347, 0.6062], ["Ga", 0.3338, 0.6772, 0.6094], ["Ga", 0.3303, 0.1639, 0.6072], ["Ga", 0.4971, 0.4973, 0.608], ["Ga", 0.6636, 0.8357, 0.6052], ["Ga", 0.4965, 0.005, 0.6047], ["Ga", 0.6687, 0.3368, 0.6062], ["Ga", 0.8267, 0.6692, 0.608], ["Ga", 0.8272, 0.1672, 0.6064], ["N", 0.1674, 0.6696, 0.5923], ["N", 0.3268, 0.999, 0.5921], ["N", 0.1638, 0.1671, 0.5931], ["N", 0.3326, 0.5053, 0.5951], ["N", 0.498, 0.8386, 0.5922], ["N", 0.4973, 0.3305, 0.5932], ["N", 0.6586, 0.665, 0.5924], ["N", 0.833, 0.0047, 0.5928], ["N", 0.6666, 0.1708, 0.5917], ["N", 0.835, 0.5057, 0.5932], ["N", 0.9923, 0.8323, 0.5922], ["N", 0.9988, 0.3344, 0.5939], ["Ga", 0.1675, 0.667, 0.5504], ["Ga", 0.3324, 0.0001, 0.5501], ["Ga", 0.1662, 0.1663, 0.5507], ["Ga", 0.3341, 0.5017, 0.5515], ["Ga", 0.4993, 0.8335, 0.5504], ["Ga", 0.4996, 0.3329, 0.5508], ["Ga", 0.6657, 0.666, 0.5506], ["Ga", 0.8336, 0.0008, 0.5505], ["Ga", 0.6671, 0.1675, 0.55], ["Ga", 0.8338, 0.5013, 0.5508], ["Ga", 0.9983, 0.8327, 0.5504], ["Ga", 0.9998, 0.3333, 0.5508], ["N", 0.0, 0.5, 0.5368], ["N", 0.1667, 0.8333, 0.5368], ["N", 0.0, 0.0, 0.5368], ["N", 0.1667, 0.3333, 0.5368], ["N", 0.3333, 0.6667, 0.5368], ["N", 0.3333, 0.1667, 0.5368], ["N", 0.5, 0.5, 0.5368], ["N", 0.6667, 0.8333, 0.5368], ["N", 0.5, 0.0, 0.5368], ["N", 0.6667, 0.3333, 0.5368], ["N", 0.8333, 0.6667, 0.5368], ["N", 0.8333, 0.1667, 0.5368], ["Ga", 0.0, 0.5, 0.4944], ["Ga", 0.1667, 0.8333, 0.4944], ["Ga", 0.0, 0.0, 0.4944], ["Ga", 0.1667, 0.3333, 0.4944], ["Ga", 0.3333, 0.6667, 0.4944], ["Ga", 0.3333, 0.1667, 0.4944], ["Ga", 0.5, 0.5, 0.4944], ["Ga", 0.6667, 0.8333, 0.4944], ["Ga", 0.5, 0.0, 0.4944], ["Ga", 0.6667, 0.3333, 0.4944], ["Ga", 0.8333, 0.6667, 0.4944], ["Ga", 0.8333, 0.1667, 0.4944], ["N", 0.1667, 0.6667, 0.4806], ["N", 0.3333, 1.0, 0.4806], ["N", 0.1667, 0.1667, 0.4806], ["N", 0.3333, 0.5, 0.4806], ["N", 0.5, 0.8333, 0.4806], ["N", 0.5, 0.3333, 0.4806], ["N", 0.6667, 0.6667, 0.4806], ["N", 0.8333, 1.0, 0.4806], ["N", 0.6667, 0.1667, 0.4806], ["N", 0.8333, 0.5, 0.4806], ["N", 0.0, 0.8333, 0.4806], ["N", 1.0, 0.3333, 0.4806], ["Ga", 0.1667, 0.6667, 0.4383], ["Ga", 0.3333, 1.0, 0.4383], ["Ga", 0.1667, 0.1667, 0.4383], ["Ga", 0.3333, 0.5, 0.4383], ["Ga", 0.5, 0.8333, 0.4383], ["Ga", 0.5, 0.3333, 0.4383], ["Ga", 0.6667, 0.6667, 0.4383], ["Ga", 0.8333, 1.0, 0.4383], ["Ga", 0.6667, 0.1667, 0.4383], ["Ga", 0.8333, 0.5, 0.4383], ["Ga", 0.0, 0.8333, 0.4383], ["Ga", 1.0, 0.3333, 0.4383], ["N", 0.0, 0.5, 0.4244], ["N", 0.1667, 0.8333, 0.4244], ["N", 0.0, 0.0, 0.4244], ["N", 0.1667, 0.3333, 0.4244], ["N", 0.3333, 0.6667, 0.4244], ["N", 0.3333, 0.1667, 0.4244], ["N", 0.5, 0.5, 0.4244], ["N", 0.6667, 0.8333, 0.4244], ["N", 0.5, 0.0, 0.4244], ["N", 0.6667, 0.3333, 0.4244], ["N", 0.8333, 0.6667, 0.4244], ["N", 0.8333, 0.1667, 0.4244], ["Ga", 0.0, 0.5, 0.3821], ["Ga", 0.1667, 0.8333, 0.3821], ["Ga", 0.0, 0.0, 0.3821], ["Ga", 0.1667, 0.3333, 0.3821], ["Ga", 0.3333, 0.6667, 0.3821], ["Ga", 0.3333, 0.1667, 0.3821], ["Ga", 0.5, 0.5, 0.3821], ["Ga", 0.6667, 0.8333, 0.3821], ["Ga", 0.5, 0.0, 0.3821], ["Ga", 0.6667, 0.3333, 0.3821], ["Ga", 0.8333, 0.6667, 0.3821], ["Ga", 0.8333, 0.1667, 0.3821], ["N", 0.1667, 0.6667, 0.3683], ["N", 0.3333, 1.0, 0.3683], ["N", 0.1667, 0.1667, 0.3683], ["N", 0.3333, 0.5, 0.3683], ["N", 0.5, 0.8333, 0.3683], ["N", 0.5, 0.3333, 0.3683], ["N", 0.6667, 0.6667, 0.3683], ["N", 0.8333, 1.0, 0.3683], ["N", 0.6667, 0.1667, 0.3683], ["N", 0.8333, 0.5, 0.3683], ["N", 0.0, 0.8333, 0.3683], ["N", 1.0, 0.3333, 0.3683], ["H", 0.3333, 1.0, 0.3462], ["H", 0.1667, 0.1667, 0.3462], ["H", 0.3333, 0.5, 0.3462], ["H", 0.5, 0.8333, 0.3462], ["H", 0.6667, 0.6667, 0.3462], ["H", 0.6667, 0.1667, 0.3462], ["H", 0.8333, 0.5, 0.3462], ["H", 0.0, 0.8333, 0.3462], ["H", 1.0, 0.3333, 0.3462], ["Ga", 0.9975, 0.496, 0.9996], ["Ga", 0.1595, 0.8294, 0.9996], ["Ga", 0.9947, 0.001, 0.0011], ["Ga", 0.167, 0.3335, 0.9996], ["Ga", 0.3293, 0.6676, 0.0005], ["Ga", 0.3326, 0.169, 0.9998], ["Ga", 0.4998, 0.5011, 0.0017], ["Ga", 0.6645, 0.8363, 0.0017], ["Ga", 0.4948, 0.998, 0.9994], ["Ga", 0.6628, 0.3279, 0.0], ["Ga", 0.8314, 0.6636, 0.9997], ["Ga", 0.8292, 0.1647, 0.0026], ["N", 0.1609, 0.6644, 0.0141], ["N", 0.3263, 0.9984, 0.0132], ["N", 0.1656, 0.1668, 0.0133], ["N", 0.3327, 0.5026, 0.0142], ["N", 0.4947, 0.8327, 0.014], ["N", 0.5001, 0.3333, 0.0143], ["N", 0.6675, 0.6688, 0.0134], ["N", 0.8307, 0.0002, 0.0161], ["N", 0.6599, 0.1619, 0.0146], ["N", 0.83, 0.4948, 0.0133], ["N", 0.9962, 0.8335, 0.0133], ["N", 0.9999, 0.332, 0.014], ["Ga", 0.1658, 0.6664, 0.0562], ["Ga", 0.3323, 0.9998, 0.0557], ["Ga", 0.1669, 0.167, 0.0559], ["Ga", 0.3331, 0.5005, 0.0563], ["Ga", 0.4991, 0.8335, 0.0562], ["Ga", 0.5003, 0.333, 0.0563], ["Ga", 0.6674, 0.6672, 0.0561], ["Ga", 0.8333, 0.0001, 0.0572], ["Ga", 0.6654, 0.1659, 0.0565], ["Ga", 0.833, 0.499, 0.0559], ["Ga", 0.9999, 0.8334, 0.0559], ["Ga", 0.0006, 0.3337, 0.0562], ["N", 0.0, 0.5, 0.07], ["N", 0.1667, 0.8333, 0.07], ["N", 0.0, 0.0, 0.07], ["N", 0.1667, 0.3333, 0.07], ["N", 0.3333, 0.6667, 0.07], ["N", 0.3333, 0.1667, 0.07], ["N", 0.5, 0.5, 0.07], ["N", 0.6667, 0.8333, 0.07], ["N", 0.5, 0.0, 0.07], ["N", 0.6667, 0.3333, 0.07], ["N", 0.8333, 0.6667, 0.07], ["N", 0.8333, 0.1667, 0.07], ["Ga", 0.0, 0.5, 0.1123], ["Ga", 0.1667, 0.8333, 0.1123], ["Ga", 0.0, 0.0, 0.1123], ["Ga", 0.1667, 0.3333, 0.1123], ["Ga", 0.3333, 0.6667, 0.1123], ["Ga", 0.3333, 0.1667, 0.1123], ["Ga", 0.5, 0.5, 0.1123], ["Ga", 0.6667, 0.8333, 0.1123], ["Ga", 0.5, 0.0, 0.1123], ["Ga", 0.6667, 0.3333, 0.1123], ["Ga", 0.8333, 0.6667, 0.1123], ["Ga", 0.8333, 0.1667, 0.1123], ["N", 0.1667, 0.6667, 0.1262], ["N", 0.3333, 1.0, 0.1262], ["N", 0.1667, 0.1667, 0.1262], ["N", 0.3333, 0.5, 0.1262], ["N", 0.5, 0.8333, 0.1262], ["N", 0.5, 0.3333, 0.1262], ["N", 0.6667, 0.6667, 0.1262], ["N", 0.8333, 1.0, 0.1262], ["N", 0.6667, 0.1667, 0.1262], ["N", 0.8333, 0.5, 0.1262], ["N", 0.0, 0.8333, 0.1262], ["N", 1.0, 0.3333, 0.1262], ["Ga", 0.1667, 0.6667, 0.1685], ["Ga", 0.3333, 1.0, 0.1685], ["Ga", 0.1667, 0.1667, 0.1685], ["Ga", 0.3333, 0.5, 0.1685], ["Ga", 0.5, 0.8333, 0.1685], ["Ga", 0.5, 0.3333, 0.1685], ["Ga", 0.6667, 0.6667, 0.1685], ["Ga", 0.8333, 1.0, 0.1685], ["Ga", 0.6667, 0.1667, 0.1685], ["Ga", 0.8333, 0.5, 0.1685], ["Ga", 0.0, 0.8333, 0.1685], ["Ga", 1.0, 0.3333, 0.1685], ["N", 0.0, 0.5, 0.1823], ["N", 0.1667, 0.8333, 0.1823], ["N", 0.0, 0.0, 0.1823], ["N", 0.1667, 0.3333, 0.1823], ["N", 0.3333, 0.6667, 0.1823], ["N", 0.3333, 0.1667, 0.1823], ["N", 0.5, 0.5, 0.1823], ["N", 0.6667, 0.8333, 0.1823], ["N", 0.5, 0.0, 0.1823], ["N", 0.6667, 0.3333, 0.1823], ["N", 0.8333, 0.6667, 0.1823], ["N", 0.8333, 0.1667, 0.1823], ["Ga", 0.0, 0.5, 0.2247], ["Ga", 0.1667, 0.8333, 0.2247], ["Ga", 0.0, 0.0, 0.2247], ["Ga", 0.1667, 0.3333, 0.2247], ["Ga", 0.3333, 0.6667, 0.2247], ["Ga", 0.3333, 0.1667, 0.2247], ["Ga", 0.5, 0.5, 0.2247], ["Ga", 0.6667, 0.8333, 0.2247], ["Ga", 0.5, 0.0, 0.2247], ["Ga", 0.6667, 0.3333, 0.2247], ["Ga", 0.8333, 0.6667, 0.2247], ["Ga", 0.8333, 0.1667, 0.2247], ["N", 0.1667, 0.6667, 0.2385], ["N", 0.3333, 1.0, 0.2385], ["N", 0.1667, 0.1667, 0.2385], ["N", 0.3333, 0.5, 0.2385], ["N", 0.5, 0.8333, 0.2385], ["N", 0.5, 0.3333, 0.2385], ["N", 0.6667, 0.6667, 0.2385], ["N", 0.8333, 1.0, 0.2385], ["N", 0.6667, 0.1667, 0.2385], ["N", 0.8333, 0.5, 0.2385], ["N", 0.0, 0.8333, 0.2385], ["N", 1.0, 0.3333, 0.2385], ["H", 0.3333, 1.0, 0.2606], ["H", 0.1667, 0.1667, 0.2606], ["H", 0.3333, 0.5, 0.2606], ["H", 0.5, 0.8333, 0.2606], ["H", 0.6667, 0.6667, 0.2606], ["H", 0.6667, 0.1667, 0.2606], ["H", 0.8333, 0.5, 0.2606], ["H", 0.0, 0.8333, 0.2606], ["H", 1.0, 0.3333, 0.2606], ["Nb", 0.0995, 0.8747, 0.8258], ["O", 0.9669, 0.8242, 0.6922], ["Ti", 0.5258, 0.2589, 0.7344], ["O", 0.3417, 0.1185, 0.7405], ["O", 0.0053, 0.4833, 0.9587], ["O", 0.0418, 0.5123, 0.6461], ["Nb", 0.196, 0.7355, 0.6739], ["Nb", 0.4813, 0.1572, 0.9343], ["Ti", 0.8091, 0.7712, 0.7942], ["O", 0.6617, 0.994, 0.8535], ["O", 0.8561, 0.6483, 0.9609], ["O", 0.9908, 0.7917, 0.9093], ["O", 0.5046, 0.0734, 0.6418], ["N", 0.6705, 0.8566, 0.6456], ["O", 0.4817, 0.4448, 0.6477], ["N", 0.2018, 0.3692, 0.959], ["Ti", 0.7347, 0.875, 0.7272], ["O", 0.2146, 0.7996, 0.8404], ["O", 0.5984, 0.0051, 0.6874], ["O", 0.9243, 0.6093, 0.8595], ["O", 0.2866, 0.1466, 0.6467], ["O", 0.1573, 0.3236, 0.6488], ["O", 0.8227, 0.2047, 0.6473], ["O", 0.4237, 0.693, 0.8644], ["O", 0.9821, 0.351, 0.6978], ["O", 0.6872, 0.8338, 0.9099], ["O", 0.3865, 0.4229, 0.6995], ["N", 0.8774, 0.168, 0.8101], ["Ti", 0.9793, 0.6568, 0.9353], ["O", 0.1287, 0.9792, 0.8633], ["O", 0.852, 0.9741, 0.6998], ["Ti", 0.3295, 0.6898, 0.7405], ["O", 0.0762, 0.3904, 0.9055], ["Ti", 0.6665, 0.4262, 0.8941], ["O", 0.946, 0.9352, 0.8131], ["Ti", 0.131, 0.9933, 0.9013], ["Ti", 0.3737, 0.378, 0.9382], ["O", 0.1762, 0.1411, 0.6922], ["Ti", 0.6606, 0.4955, 0.6648], ["O", 0.394, 0.7276, 0.8053], ["Ti", 0.0554, 0.2117, 0.8921], ["O", 0.9124, 0.1169, 0.8625], ["O", 0.3614, 0.2091, 0.9597], ["Nb", 0.9001, 0.6997, 0.726], ["N", 0.4521, 0.9978, 0.959], ["Nb", 0.1813, 0.5021, 0.938], ["O", 0.8194, 0.1642, 0.9628], ["O", 0.3667, 0.5383, 0.9175], ["O", 0.4646, 0.6451, 0.7471], ["Nb", 0.5427, 0.8898, 0.7847], ["N", 0.2208, 0.9785, 0.797], ["O", 0.3028, 0.9996, 0.9159], ["Nb", 0.8193, 0.9996, 0.9392], ["Nb", 0.7679, 0.2433, 0.7834], ["Nb", 0.2577, 0.9456, 0.7587], ["N", 0.7778, 0.6619, 0.6478], ["Ti", 0.6305, 0.1691, 0.668], ["O", 0.6872, 0.848, 0.8024], ["Ti", 0.3143, 0.8476, 0.938], ["O", 0.5371, 0.4245, 0.7464], ["O", 0.4874, 0.3313, 0.9132], ["N", 0.8769, 0.3286, 0.8634], ["O", 0.134, 0.8217, 0.6444], ["O", 0.3029, 0.6802, 0.9602], ["Nb", 0.5267, 0.8215, 0.6732], ["Ti", 0.5262, 0.5465, 0.7228], ["Ti", 0.295, 0.6886, 0.838], ["O", 0.8485, 0.4684, 0.9144], ["O", 0.6659, 0.9566, 0.7519], ["Ti", 0.8088, 0.9941, 0.8307], ["O", 0.6571, 0.4117, 0.856], ["O", 0.4306, 0.8268, 0.9124], ["O", 0.5941, 0.0527, 0.8017], ["O", 0.574, 0.2512, 0.6954], ["O", 0.8015, 0.3998, 0.8056], ["Ti", 0.9978, 0.342, 0.6608], ["O", 0.7983, 0.8226, 0.8568], ["N", 0.6134, 0.7419, 0.6985], ["O", 0.1307, 0.6433, 0.911], ["O", 0.7056, 0.5634, 0.703], ["O", 0.9512, 0.9908, 0.906], ["N", 0.1248, 0.5143, 0.8439], ["O", 0.2426, 0.9136, 0.6911], ["O", 0.1458, 0.2935, 0.8594], ["Ti", 0.7477, 0.1437, 0.8771], ["O", 0.4996, 0.4929, 0.9619], ["Ti", 0.817, 0.7909, 0.8917], ["O", 0.6532, 0.2869, 0.9599], ["Ti", 0.9999, 0.2958, 0.8383], ["O", 0.965, 0.0145, 0.962], ["N", 0.6384, 0.2047, 0.9068], ["Ti", 0.8099, 0.8392, 0.6678], ["O", 0.6722, 0.8791, 0.9632], ["O", 0.8771, 0.5325, 0.7416], ["N", 0.8042, 0.7678, 0.7505], ["O", 0.9486, 0.7114, 0.8072], ["O", 0.6957, 0.599, 0.8991], ["Nb", 0.0154, 0.5176, 0.8752], ["Ti", 0.2887, 0.291, 0.6703], ["O", 0.195, 0.1861, 0.9088], ["Ti", 0.4899, 0.7164, 0.9], ["N", 0.3474, 0.7281, 0.6492], ["Ti", 0.1359, 0.978, 0.6729], ["O", 0.3418, 0.7386, 0.7028], ["O", 0.1564, 0.5487, 0.7478], ["O", 0.6931, 0.3597, 0.6465], ["N", 0.8432, 0.1547, 0.9123], ["O", 0.9799, 0.968, 0.6468], ["N", 0.3739, 0.8606, 0.7597], ["N", 0.6245, 0.2158, 0.7586], ["O", 0.9108, 0.3115, 0.7554], ["Ti", 0.9899, 0.4596, 0.7304], ["O", 0.0531, 0.6211, 0.6992], ["Ti", 0.7972, 0.2851, 0.9335], ["Ti", 0.7898, 0.5298, 0.828], ["O", 0.6922, 0.5995, 0.8102], ["O", 0.0805, 0.8161, 0.7443], ["O", 0.1412, 0.7974, 0.9589]]}, "structure_after_r2scan": {"lattice_angstrom": [[9.567, 5.524, 0.0], [-9.567, 5.524, 0.0], [0.0, 0.0, 46.242]], "sites_fractional": [["Ga", 0.0061, 0.5064, 0.6064], ["Ga", 0.1627, 0.8322, 0.6048], ["Ga", 0.9994, 0.9985, 0.6069], ["Ga", 0.1707, 0.3341, 0.6065], ["Ga", 0.3377, 0.6768, 0.6093], ["Ga", 0.3346, 0.1651, 0.6068], ["Ga", 0.5002, 0.4977, 0.6075], ["Ga", 0.6668, 0.8353, 0.6055], ["Ga", 0.4998, 0.0048, 0.6051], ["Ga", 0.6707, 0.3366, 0.6066], ["Ga", 0.8294, 0.668, 0.6082], ["Ga", 0.8305, 0.1679, 0.6065], ["N", 0.1705, 0.6695, 0.5923], ["N", 0.3302, 0.9991, 0.5923], ["N", 0.1669, 0.1667, 0.5932], ["N", 0.3349, 0.5047, 0.5947], ["N", 0.502, 0.8391, 0.5923], ["N", 0.5008, 0.331, 0.5928], ["N", 0.6622, 0.6654, 0.5923], ["N", 0.8365, 0.005, 0.593], ["N", 0.6694, 0.1711, 0.5919], ["N", 0.8381, 0.5047, 0.5934], ["N", 0.9955, 0.8319, 0.5923], ["N", 0.0024, 0.3344, 0.5939], ["Ga", 0.1678, 0.667, 0.5506], ["Ga", 0.3328, 0.0001, 0.5503], ["Ga", 0.1665, 0.1663, 0.5508], ["Ga", 0.3342, 0.5016, 0.5515], ["Ga", 0.4999, 0.8337, 0.5506], ["Ga", 0.5002, 0.333, 0.5508], ["Ga", 0.6661, 0.6661, 0.5507], ["Ga", 0.834, 0.0009, 0.5507], ["Ga", 0.6673, 0.1676, 0.5502], ["Ga", 0.8342, 0.5013, 0.5511], ["Ga", 0.9986, 0.8326, 0.5505], ["Ga", 0.0003, 0.3334, 0.551], ["N", 0.0, 0.5, 0.5368], ["N", 0.1667, 0.8333, 0.5368], ["N", 0.0, 0.0, 0.5368], ["N", 0.1667, 0.3333, 0.5368], ["N", 0.3333, 0.6667, 0.5368], ["N", 0.3333, 0.1667, 0.5368], ["N", 0.5, 0.5, 0.5368], ["N", 0.6667, 0.8333, 0.5368], ["N", 0.5, 0.0, 0.5368], ["N", 0.6667, 0.3333, 0.5368], ["N", 0.8333, 0.6667, 0.5368], ["N", 0.8333, 0.1667, 0.5368], ["Ga", 0.0, 0.5, 0.4944], ["Ga", 0.1667, 0.8333, 0.4944], ["Ga", 0.0, 0.0, 0.4944], ["Ga", 0.1667, 0.3333, 0.4944], ["Ga", 0.3333, 0.6667, 0.4944], ["Ga", 0.3333, 0.1667, 0.4944], ["Ga", 0.5, 0.5, 0.4944], ["Ga", 0.6667, 0.8333, 0.4944], ["Ga", 0.5, 0.0, 0.4944], ["Ga", 0.6667, 0.3333, 0.4944], ["Ga", 0.8333, 0.6667, 0.4944], ["Ga", 0.8333, 0.1667, 0.4944], ["N", 0.1667, 0.6667, 0.4806], ["N", 0.3333, 1.0, 0.4806], ["N", 0.1667, 0.1667, 0.4806], ["N", 0.3333, 0.5, 0.4806], ["N", 0.5, 0.8333, 0.4806], ["N", 0.5, 0.3333, 0.4806], ["N", 0.6667, 0.6667, 0.4806], ["N", 0.8333, 1.0, 0.4806], ["N", 0.6667, 0.1667, 0.4806], ["N", 0.8333, 0.5, 0.4806], ["N", 0.0, 0.8333, 0.4806], ["N", 1.0, 0.3333, 0.4806], ["Ga", 0.1667, 0.6667, 0.4383], ["Ga", 0.3333, 1.0, 0.4383], ["Ga", 0.1667, 0.1667, 0.4383], ["Ga", 0.3333, 0.5, 0.4383], ["Ga", 0.5, 0.8333, 0.4383], ["Ga", 0.5, 0.3333, 0.4383], ["Ga", 0.6667, 0.6667, 0.4383], ["Ga", 0.8333, 1.0, 0.4383], ["Ga", 0.6667, 0.1667, 0.4383], ["Ga", 0.8333, 0.5, 0.4383], ["Ga", 0.0, 0.8333, 0.4383], ["Ga", 1.0, 0.3333, 0.4383], ["N", 0.0, 0.5, 0.4244], ["N", 0.1667, 0.8333, 0.4244], ["N", 0.0, 0.0, 0.4244], ["N", 0.1667, 0.3333, 0.4244], ["N", 0.3333, 0.6667, 0.4244], ["N", 0.3333, 0.1667, 0.4244], ["N", 0.5, 0.5, 0.4244], ["N", 0.6667, 0.8333, 0.4244], ["N", 0.5, 0.0, 0.4244], ["N", 0.6667, 0.3333, 0.4244], ["N", 0.8333, 0.6667, 0.4244], ["N", 0.8333, 0.1667, 0.4244], ["Ga", 0.0, 0.5, 0.3821], ["Ga", 0.1667, 0.8333, 0.3821], ["Ga", 0.0, 0.0, 0.3821], ["Ga", 0.1667, 0.3333, 0.3821], ["Ga", 0.3333, 0.6667, 0.3821], ["Ga", 0.3333, 0.1667, 0.3821], ["Ga", 0.5, 0.5, 0.3821], ["Ga", 0.6667, 0.8333, 0.3821], ["Ga", 0.5, 0.0, 0.3821], ["Ga", 0.6667, 0.3333, 0.3821], ["Ga", 0.8333, 0.6667, 0.3821], ["Ga", 0.8333, 0.1667, 0.3821], ["N", 0.1667, 0.6667, 0.3683], ["N", 0.3333, 1.0, 0.3683], ["N", 0.1667, 0.1667, 0.3683], ["N", 0.3333, 0.5, 0.3683], ["N", 0.5, 0.8333, 0.3683], ["N", 0.5, 0.3333, 0.3683], ["N", 0.6667, 0.6667, 0.3683], ["N", 0.8333, 1.0, 0.3683], ["N", 0.6667, 0.1667, 0.3683], ["N", 0.8333, 0.5, 0.3683], ["N", 0.0, 0.8333, 0.3683], ["N", 1.0, 0.3333, 0.3683], ["H", 0.3333, 1.0, 0.3462], ["H", 0.1667, 0.1667, 0.3462], ["H", 0.3333, 0.5, 0.3462], ["H", 0.5, 0.8333, 0.3462], ["H", 0.6667, 0.6667, 0.3462], ["H", 0.6667, 0.1667, 0.3462], ["H", 0.8333, 0.5, 0.3462], ["H", 0.0, 0.8333, 0.3462], ["H", 1.0, 0.3333, 0.3462], ["Ga", 0.9999, 0.4951, 0.9991], ["Ga", 0.162, 0.8284, 0.9994], ["Ga", 0.997, 0.0002, 0.0011], ["Ga", 0.1692, 0.333, 0.9992], ["Ga", 0.3313, 0.6667, 0.0006], ["Ga", 0.335, 0.1678, 0.9996], ["Ga", 0.5018, 0.4999, 0.0014], ["Ga", 0.6667, 0.836, 0.0014], ["Ga", 0.4971, 0.9974, 0.9992], ["Ga", 0.6652, 0.3271, 0.9996], ["Ga", 0.8338, 0.6626, 0.9993], ["Ga", 0.8312, 0.1638, 0.0025], ["N", 0.1626, 0.6633, 0.0141], ["N", 0.3284, 0.9975, 0.0131], ["N", 0.1679, 0.1663, 0.0133], ["N", 0.335, 0.5018, 0.0141], ["N", 0.4971, 0.8322, 0.014], ["N", 0.5025, 0.3323, 0.0142], ["N", 0.6698, 0.6681, 0.0132], ["N", 0.833, 0.9997, 0.016], ["N", 0.6623, 0.1615, 0.0146], ["N", 0.8322, 0.494, 0.0131], ["N", 0.9984, 0.8324, 0.0132], ["N", 0.0021, 0.3314, 0.0138], ["Ga", 0.1658, 0.6661, 0.056], ["Ga", 0.3325, 0.9997, 0.0556], ["Ga", 0.1672, 0.1671, 0.0558], ["Ga", 0.3333, 0.5004, 0.0561], ["Ga", 0.4994, 0.8336, 0.0561], ["Ga", 0.5006, 0.3329, 0.0562], ["Ga", 0.6676, 0.6671, 0.0559], ["Ga", 0.8335, 0.0001, 0.0571], ["Ga", 0.6655, 0.1658, 0.0563], ["Ga", 0.8332, 0.4988, 0.0556], ["Ga", 0.0, 0.8332, 0.0557], ["Ga", 0.001, 0.3338, 0.056], ["N", 0.0, 0.5, 0.07], ["N", 0.1667, 0.8333, 0.07], ["N", 0.0, 0.0, 0.07], ["N", 0.1667, 0.3333, 0.07], ["N", 0.3333, 0.6667, 0.07], ["N", 0.3333, 0.1667, 0.07], ["N", 0.5, 0.5, 0.07], ["N", 0.6667, 0.8333, 0.07], ["N", 0.5, 0.0, 0.07], ["N", 0.6667, 0.3333, 0.07], ["N", 0.8333, 0.6667, 0.07], ["N", 0.8333, 0.1667, 0.07], ["Ga", 0.0, 0.5, 0.1123], ["Ga", 0.1667, 0.8333, 0.1123], ["Ga", 0.0, 0.0, 0.1123], ["Ga", 0.1667, 0.3333, 0.1123], ["Ga", 0.3333, 0.6667, 0.1123], ["Ga", 0.3333, 0.1667, 0.1123], ["Ga", 0.5, 0.5, 0.1123], ["Ga", 0.6667, 0.8333, 0.1123], ["Ga", 0.5, 0.0, 0.1123], ["Ga", 0.6667, 0.3333, 0.1123], ["Ga", 0.8333, 0.6667, 0.1123], ["Ga", 0.8333, 0.1667, 0.1123], ["N", 0.1667, 0.6667, 0.1262], ["N", 0.3333, 1.0, 0.1262], ["N", 0.1667, 0.1667, 0.1262], ["N", 0.3333, 0.5, 0.1262], ["N", 0.5, 0.8333, 0.1262], ["N", 0.5, 0.3333, 0.1262], ["N", 0.6667, 0.6667, 0.1262], ["N", 0.8333, 1.0, 0.1262], ["N", 0.6667, 0.1667, 0.1262], ["N", 0.8333, 0.5, 0.1262], ["N", 0.0, 0.8333, 0.1262], ["N", 1.0, 0.3333, 0.1262], ["Ga", 0.1667, 0.6667, 0.1685], ["Ga", 0.3333, 1.0, 0.1685], ["Ga", 0.1667, 0.1667, 0.1685], ["Ga", 0.3333, 0.5, 0.1685], ["Ga", 0.5, 0.8333, 0.1685], ["Ga", 0.5, 0.3333, 0.1685], ["Ga", 0.6667, 0.6667, 0.1685], ["Ga", 0.8333, 1.0, 0.1685], ["Ga", 0.6667, 0.1667, 0.1685], ["Ga", 0.8333, 0.5, 0.1685], ["Ga", 0.0, 0.8333, 0.1685], ["Ga", 1.0, 0.3333, 0.1685], ["N", 0.0, 0.5, 0.1823], ["N", 0.1667, 0.8333, 0.1823], ["N", 0.0, 0.0, 0.1823], ["N", 0.1667, 0.3333, 0.1823], ["N", 0.3333, 0.6667, 0.1823], ["N", 0.3333, 0.1667, 0.1823], ["N", 0.5, 0.5, 0.1823], ["N", 0.6667, 0.8333, 0.1823], ["N", 0.5, 0.0, 0.1823], ["N", 0.6667, 0.3333, 0.1823], ["N", 0.8333, 0.6667, 0.1823], ["N", 0.8333, 0.1667, 0.1823], ["Ga", 0.0, 0.5, 0.2247], ["Ga", 0.1667, 0.8333, 0.2247], ["Ga", 0.0, 0.0, 0.2247], ["Ga", 0.1667, 0.3333, 0.2247], ["Ga", 0.3333, 0.6667, 0.2247], ["Ga", 0.3333, 0.1667, 0.2247], ["Ga", 0.5, 0.5, 0.2247], ["Ga", 0.6667, 0.8333, 0.2247], ["Ga", 0.5, 0.0, 0.2247], ["Ga", 0.6667, 0.3333, 0.2247], ["Ga", 0.8333, 0.6667, 0.2247], ["Ga", 0.8333, 0.1667, 0.2247], ["N", 0.1667, 0.6667, 0.2385], ["N", 0.3333, 1.0, 0.2385], ["N", 0.1667, 0.1667, 0.2385], ["N", 0.3333, 0.5, 0.2385], ["N", 0.5, 0.8333, 0.2385], ["N", 0.5, 0.3333, 0.2385], ["N", 0.6667, 0.6667, 0.2385], ["N", 0.8333, 1.0, 0.2385], ["N", 0.6667, 0.1667, 0.2385], ["N", 0.8333, 0.5, 0.2385], ["N", 0.0, 0.8333, 0.2385], ["N", 1.0, 0.3333, 0.2385], ["H", 0.3333, 1.0, 0.2606], ["H", 0.1667, 0.1667, 0.2606], ["H", 0.3333, 0.5, 0.2606], ["H", 0.5, 0.8333, 0.2606], ["H", 0.6667, 0.6667, 0.2606], ["H", 0.6667, 0.1667, 0.2606], ["H", 0.8333, 0.5, 0.2606], ["H", 0.0, 0.8333, 0.2606], ["H", 1.0, 0.3333, 0.2606], ["Nb", 0.1085, 0.8643, 0.8267], ["O", 0.9794, 0.819, 0.6917], ["Ti", 0.5349, 0.2519, 0.735], ["O", 0.352, 0.1102, 0.7416], ["O", 0.0081, 0.4813, 0.9583], ["O", 0.0501, 0.5103, 0.6462], ["Nb", 0.2049, 0.731, 0.6735], ["Nb", 0.4913, 0.156, 0.9338], ["Ti", 0.824, 0.7658, 0.7942], ["O", 0.6735, 0.9906, 0.8537], ["O", 0.8618, 0.6461, 0.9606], ["O", 0.0, 0.7885, 0.9094], ["O", 0.5111, 0.067, 0.6426], ["N", 0.6787, 0.8544, 0.6457], ["O", 0.4873, 0.4495, 0.6465], ["N", 0.2031, 0.3643, 0.9587], ["Ti", 0.7451, 0.8683, 0.7273], ["O", 0.2254, 0.791, 0.8429], ["O", 0.6079, 0.0013, 0.6879], ["O", 0.9397, 0.6101, 0.8583], ["O", 0.2985, 0.1489, 0.6464], ["O", 0.1635, 0.3205, 0.6489], ["O", 0.8289, 0.2049, 0.6474], ["O", 0.439, 0.6886, 0.865], ["O", 0.9938, 0.3452, 0.6981], ["O", 0.6979, 0.8343, 0.9099], ["O", 0.417, 0.4122, 0.6992], ["N", 0.8918, 0.1638, 0.8101], ["Ti", 0.9865, 0.6521, 0.9357], ["O", 0.1393, 0.9741, 0.8638], ["O", 0.8637, 0.9687, 0.6999], ["Ti", 0.3431, 0.6822, 0.7401], ["O", 0.0866, 0.39, 0.9048], ["Ti", 0.6757, 0.426, 0.8945], ["O", 0.9591, 0.9282, 0.8135], ["Ti", 0.1407, 0.9892, 0.9015], ["Ti", 0.3757, 0.3673, 0.9386], ["O", 0.1843, 0.1363, 0.6921], ["Ti", 0.662, 0.4942, 0.665], ["O", 0.4081, 0.7251, 0.8063], ["Ti", 0.0668, 0.2097, 0.8925], ["O", 0.9244, 0.1151, 0.8623], ["O", 0.3638, 0.2031, 0.9597], ["Nb", 0.9126, 0.6935, 0.726], ["N", 0.4606, 0.9954, 0.9588], ["Nb", 0.1928, 0.502, 0.9372], ["O", 0.824, 0.1611, 0.9628], ["O", 0.3721, 0.5321, 0.9176], ["O", 0.477, 0.6367, 0.7472], ["Nb", 0.5559, 0.8837, 0.785], ["N", 0.2318, 0.9639, 0.7982], ["O", 0.314, 0.9964, 0.9156], ["Nb", 0.8261, 0.9972, 0.9392], ["Nb", 0.7779, 0.2362, 0.7834], ["Nb", 0.2702, 0.9371, 0.7595], ["N", 0.7848, 0.6583, 0.6481], ["Ti", 0.6384, 0.1649, 0.6684], ["O", 0.703, 0.8462, 0.8023], ["Ti", 0.3225, 0.8454, 0.9381], ["O", 0.5578, 0.4216, 0.7481], ["O", 0.4959, 0.328, 0.9134], ["N", 0.8881, 0.3268, 0.8631], ["O", 0.1393, 0.8176, 0.6445], ["O", 0.309, 0.6772, 0.9605], ["Nb", 0.5357, 0.8184, 0.6741], ["Ti", 0.5454, 0.5398, 0.7241], ["Ti", 0.3081, 0.6843, 0.839], ["O", 0.8567, 0.4669, 0.9135], ["O", 0.6749, 0.9486, 0.7516], ["Ti", 0.8212, 0.9896, 0.8311], ["O", 0.67, 0.4092, 0.8565], ["O", 0.4366, 0.8183, 0.9126], ["O", 0.6078, 0.0483, 0.8014], ["O", 0.5834, 0.2448, 0.6961], ["O", 0.8117, 0.3934, 0.8053], ["Ti", 0.0061, 0.3398, 0.661], ["O", 0.8117, 0.8225, 0.8573], ["N", 0.6233, 0.7372, 0.6987], ["O", 0.1382, 0.6399, 0.9114], ["O", 0.722, 0.5624, 0.7031], ["O", 0.9608, 0.989, 0.9062], ["N", 0.1379, 0.5097, 0.844], ["O", 0.2553, 0.91, 0.6904], ["O", 0.1585, 0.2881, 0.86], ["Ti", 0.7579, 0.141, 0.8772], ["O", 0.5025, 0.4862, 0.9619], ["Ti", 0.8279, 0.79, 0.8924], ["O", 0.6607, 0.2866, 0.9595], ["Ti", 0.0132, 0.2926, 0.8385], ["O", 0.9714, 0.0109, 0.9619], ["N", 0.6479, 0.1998, 0.907], ["Ti", 0.8177, 0.839, 0.6677], ["O", 0.6774, 0.877, 0.963], ["O", 0.8937, 0.5296, 0.7422], ["N", 0.8156, 0.7615, 0.7501], ["O", 0.9604, 0.7041, 0.8062], ["O", 0.7025, 0.5983, 0.8993], ["Nb", 0.0265, 0.5147, 0.8749], ["Ti", 0.2973, 0.2841, 0.6704], ["O", 0.2056, 0.1828, 0.9097], ["Ti", 0.5005, 0.7109, 0.9008], ["N", 0.3569, 0.7272, 0.649], ["Ti", 0.1405, 0.9683, 0.6734], ["O", 0.3523, 0.7299, 0.7023], ["O", 0.1707, 0.541, 0.7484], ["O", 0.6918, 0.3571, 0.6467], ["N", 0.8558, 0.155, 0.9124], ["O", 0.9874, 0.9653, 0.6468], ["N", 0.3865, 0.8513, 0.7594], ["N", 0.6372, 0.209, 0.7577], ["O", 0.9224, 0.304, 0.7557], ["Ti", 0.0037, 0.4533, 0.7313], ["O", 0.0669, 0.6162, 0.6997], ["Ti", 0.809, 0.2839, 0.9337], ["Ti", 0.8008, 0.5241, 0.828], ["O", 0.7044, 0.5965, 0.8107], ["O", 0.0944, 0.8114, 0.744], ["O", 0.1482, 0.7949, 0.959]]}, "definitions": "The barrier for holes is the channel's valence edge less the insulator's, and that for electrons is the insulator's conduction edge less the channel's. By our own rule, the glass's valence edge passes over one filled level for every 20 anions, which in oxides usually puts it 0.2 to 0.7 eV under the highest, and with nitrogen can put it further. Its conduction edge passes over up to as many empty levels that are spread over fewer than ten atoms.", "run_times": ["r²SCAN and HSE06 on the channel's crystal (4 atoms): 11 s on 16 vCPUs (Intel Xeon).", "melt, quench and vibrations of the glass with PET-MAD, 6 runs (109 atoms): 2,332 to 2,613 s each on 4 vCPUs (AMD EPYC).", "r²SCAN relaxation of the glass in the DFT code, 6 runs (109 atoms): 186 to 731 s each on 16 vCPUs (AMD EPYC, Intel Xeon).", "levels of the glass in the DFT code, once with HSE06 and twice with dielectric-dependent PBE0, 6 runs (109 atoms): 435 to 658 s each on 16 vCPUs (Intel Xeon).", "melt and quench of the insulator on the channel with PET-MAD, 10 runs (286 atoms): 554 to 1,786 s each on 16 vCPUs (AMD EPYC, Intel Xeon).", "r²SCAN relaxation of the stack in the DFT code, 10 runs (376 atoms): 370 to 1,316 s each on 16 vCPUs (AMD EPYC, Intel Xeon)."]}